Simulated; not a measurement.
{"formula": "CrAl3", "space_group": "C2/m", "property": "magnetic ground state among collinear orders", "method": {"name": "r²SCAN", "program": "dft", "known_error": "On metals of V to Ni other than oxides and halides in our tests, it told rightly whether a magnet has a net moment or is an antiferromagnet in 82 of 96, made strong magnets' net moments 14% too large on average, and gave moments to 13 of 22 that have no magnetic order. Its competing phases and elements may have used any of our builds. Put on one zero, their energies agreed within 0.13 meV per atom in nine of ten, but about one magnetic run in fifty ended in another state."}, "notes": ["The moments are spins alone, and a site's is that within a sphere whose radius is about 0.4 of its atom's shortest bond.", "A label such as Cr1 counts that element's sites, in the structure's order.", "r²SCAN puts the magnetic metals Cr, Fe and Co too low in energy beside many of their compounds, so one that has been made can seem unstable, most of all where that element is among its competing phases.", "Plain r²SCAN's moments in the antiferromagnetic metals that we tested were about right where the measured ones are large, but 1 to 2 μB too high where those are about 2 μB or less. Plain r²SCAN also gives moments, small or large, to many metals that have no magnetic order."], "caution": "Some of these results are doubtful; see the notes after them.", "structure": {"cell": {"a": 16.126, "b": 3.777, "c": 8.026, "beta": 104.37}, "sites": [["Cr", "4i", 0.0676, 0, 0.1641], ["Cr", "4i", 0.3108, 0, 0.2791], ["Al", "4i", 0.0638, 0, 0.665], ["Al", "4i", 0.1876, 0, 0.9679], ["Al", "4i", 0.1885, 0, 0.472], ["Al", "4i", 0.3118, 0, 0.7826], ["Al", "4i", 0.4353, 0, 0.5935], ["Al", "4i", 0.4394, 0, 0.0892]], "relaxed_in": "r²SCAN", "starting_structure": "a guess, made by putting other elements into another crystal's structure, and relaxing or resizing it with learned potentials"}, "values": {"magnetic_order": "antiferromagnetic", "kind_of_order_is_decided_in_this_method": true, "net_moment_μB_per_formula_unit": 0.0, "site_moments_μB": {"Cr1": [2.72, -2.72], "Cr2": [2.76, -2.76], "Al1": [0.05, -0.05], "Al4": [0.09, -0.09], "Al5": [0.04, -0.04], "Al6": [0.04, -0.04]}, "list_of_orders": [{"order": "the ground state's order (spins opposed in none of the Cr1–Cr1 pairs at 2.92 Å, none of the Cr1–Cr2 pairs at 3.83 Å, all at 4.78 Å and all of the Cr2–Cr2 pairs at 4.81 Å)", "energy_meV_per_magnetic_atom": -118}, {"order": "spins opposed in none of the Cr1–Cr1 pairs at 2.92 Å, none of the Cr1–Cr2 pairs at 3.83 Å, none at 4.78 Å and all of the Cr2–Cr2 pairs at 4.81 Å", "energy_meV_per_magnetic_atom": -69}, {"order": "spins opposed in all of the Cr1–Cr1 pairs at 2.92 Å, none of the Cr1–Cr2 pairs at 3.83 Å, all at 4.78 Å and none of the Cr2–Cr2 pairs at 4.81 Å", "energy_meV_per_magnetic_atom": -67}, {"order": "parallel spins", "energy_meV_per_magnetic_atom": 0}]}, "ground_state": {"method": "r²SCAN", "program": "dft", "energy_above_hull_meV_per_atom": 56}, "notes_on_the_results": {"notes": ["By their coarse meshes of k-points, the list's energies can be several meV off.", "The crystal lies 56 meV per atom above another structure of this formula, one from the Materials Project in space group I4/mmm.", "Spins are parallel out to 3.80 Å, and opposed in all of the Cr1–Cr2 pairs at 4.80 Å and in none of the Cr1–Cr1 pairs at 4.81 Å. The spins form alternating (010) layers, 1.9 Å apart.", "This is the lowest state found from 32 collinear starts. The list's distances and energies, per Cr, are from rougher runs with fewer k-points, on the structure relaxed from parallel spins. With the two compared states relaxed and with the full k-points, this state lies 120 meV per Cr below parallel spins. The list leaves out further states, from −63 up."]}}